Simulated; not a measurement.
{"formula": "KV2O4(SeO3)", "space_group": "Pnma", "property": "effective masses", "method": {"name": "r²SCAN+U without spin–orbit coupling or phonons, as the bare bands' conductivity masses, averaged over each edge's carriers at 300 K", "program": "The DFT code and BoltzTraP2 26.3.1"}, "notes": ["A carrier's mass is the harmonic mean over directions.", "The distance to the next band is the least at one k-point, among the states within 0.1 eV of the edge.", "The moments are held in their order, which a real crystal may have lost at 300 K. Another order, even of nearly the same energy, can halve or double a heavy mass.", "Values are capped at 50 mₑ. A heavier mass is only rough, and the interpolation's noise can make it far too light.", "These masses can depend strongly on the U, and with the same U two codes differed by a quarter in one of our tests. Real carriers in such a crystal may hop as small polarons, which are left out.", "The remaining notes are on the crystal's structure and ground state.", "r²SCAN+U can choose the wrong magnetic order, or give one to a crystal that really has none.", "A U can give moments to a compound with one d electron that really has none, as it does the metal SrVO₃, and VO₂, whose ions really pair."], "caution": "Some of these results are doubtful; see the notes after them.", "structure": {"cell": {"a": 18.069, "b": 5.431, "c": 6.981}, "sites": [["K", "4c", 0.0327, 0.25, 0.2457], ["V", "4c", 0.1169, 0.25, 0.7322], ["V", "4c", 0.3109, 0.25, 0.9487], ["Se", "4c", 0.351, 0.25, 0.4801], ["O", "4c", 0.0358, 0.25, 0.6353], ["O", "4c", 0.2218, 0.25, 0.8967], ["O", "4c", 0.3658, 0.25, 0.7281], ["O", "8d", 0.0918, 0.5119, 0.931], ["O", "8d", 0.1667, 0.0033, 0.5757]], "relaxed_in": "r²SCAN+U (U = 1 eV on V)", "starting_structure": "a calculated one from the Materials Project"}, "values": {"electron_mass_mₑ": 6.6, "electron_masses_by_direction_mₑ": {"along b": 4.1, "along c": 7.2, "along a": 15}, "electron_density_of_states_mass_mₑ": 5.9, "effective_density_of_conduction_states_at_300_K_per_cm3": 3.6e+20, "distance_to_the_next_conduction_band_of_its_spin_eV": 0.0, "hole_mass_mₑ": "over 50", "hole_masses_by_direction_mₑ": {"along b": 21, "along c": "over 50", "along a": "over 50"}, "hole_density_of_states_mass_mₑ": 24, "effective_density_of_valence_states_at_300_K_per_cm3": 2.9e+21, "distance_to_the_next_valence_band_of_its_spin_eV": 0.0}, "ground_state": {"method": "r²SCAN+U", "program": "dft", "energy_above_hull_meV_per_atom": 0, "magnetic_order": "antiferromagnetic"}, "notes_on_the_results": {"notes": ["Holes: 21.1 mₑ along b, 140 along c and 2500 along a, with a harmonic mean of 55. Their density-of-states mass, with all bands and valleys, is 23.8 mₑ. Two bands of one spin meet at the edge, to within 5 meV.", "The gap of these bands, 2.05 eV, is well under HSE06's, 3.43, but HSE06 can overstate the gaps of such compounds, so either may be the nearer.", "The magnetic cell is twice as large as the crystal's primitive cell. That folds the bands, so the next band can be the same one, brought from another wavevector."], "on_the_method": {"known_error": "We have no test on magnets or on bands as narrow as its electrons' and holes', whose masses depend strongly on the functional and the U, and whose real carriers often hop as small polarons."}}, "run_times": {"this_property": ["r²SCAN+U single point with band energies, 8 runs (88 atoms, 30 k-points, spin-polarised): from 62 s (bands at 1 k-point) to 9.7 min (bands at 160 k-points) on 16 vCPUs (AMD EPYC), summing to 44 min.", "BoltzTraP2, band interpolation and Boltzmann transport (88 atoms, 44 bands, 141 irreducible k-points): 5 s on 4 vCPUs (AMD EPYC).", "Together these used 12 vCPU-hours."]}}